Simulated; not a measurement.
{"formula": "TlCuOsO5", "space_group": "C2/c", "property": "electric field gradients and quadrupole couplings", "method": {"name": "r²SCAN+U (U = 3 eV on Cu)", "program": "dft", "known_error": "These runs use the DFT code's usual PAW data, as the ground state did."}, "notes": ["The gradients are for atoms at rest. Vzz is the tensor's principal value of largest size. A coupling is the size of eQVzz/h, for the isotope's tabulated quadrupole moment Q (Stone, IAEA, INDC(NDS)-0833, 2021). A site's number counts its element's sites in the structure's order.", "Spin–orbit coupling is left out, which can move the gradients at and beside Tl and Os. In our tests it moved some heavy elements' by next to nothing, and Bi's in Bi₂Se₃ by over half.", "We haven't compared a gradient at Tl and Os with measurement, so the known error doesn't cover it.", "The gradients are those of the magnetic state, whose order, uneven filling of the orbitals or slight distortion can give a site a gradient or an asymmetry that the structure's symmetry forbids. Where it makes a site's atoms differ, the largest is given. An NQR line leaves out the hyperfine field of that order, which would split it.", "The remaining notes are on the crystal's structure and ground state.", "r²SCAN+U can choose the wrong magnetic order, or give one to a crystal that really has none."], "caution": "Some of these results are doubtful; see the notes after them.", "values": {"sites": {"Tl": {"Vzz_1e21_V_per_m2": 12.6, "asymmetry": 0.8}, "Cu": {"Vzz_1e21_V_per_m2": -8.25, "asymmetry": 0.1, "isotope": "63Cu", "quadrupole_coupling_size_MHz": 43.9, "highest_NQR_line_MHz": 22.0}, "Os": {"Vzz_1e21_V_per_m2": 25.8, "asymmetry": 0.21, "Vzz_axis": "towards a neighbouring O", "isotope": "189Os", "quadrupole_coupling_size_MHz": 536, "highest_NQR_line_MHz": 270}, "O1": {"Vzz_1e21_V_per_m2": 8.07, "asymmetry": 0.74, "isotope": "17O", "quadrupole_coupling_size_MHz": 5.0, "highest_NQR_line_MHz": 1.38}, "O2": {"Vzz_1e21_V_per_m2": -4.28, "asymmetry": 0.45, "isotope": "17O", "quadrupole_coupling_size_MHz": 2.65, "highest_NQR_line_MHz": 0.766}, "O3": {"Vzz_1e21_V_per_m2": 1.27, "asymmetry": 0.23, "isotope": "17O", "quadrupole_coupling_size_MHz": 0.783, "highest_NQR_line_MHz": 0.233}}}, "structure": {"cell": {"a": 7.293, "b": 9.449, "c": 7.353, "beta": 120.21}, "sites": [["Tl", "4e", 0, 0.3221, 0.25], ["Cu", "4e", 0, 0.6937, 0.25], ["Os", "4a", 0, 0, 0], ["O", "4e", 0, 0.0549, 0.25], ["O", "8f", 0.0813, 0.1895, 0.5924], ["O", "8f", 0.2191, 0.4544, 0.878]], "relaxed_in": "r²SCAN+U (U = 3 eV on Cu)", "starting_structure": "a calculated one from the Alexandria database"}, "ground_state": {"method": "r²SCAN+U", "program": "dft", "energy_above_hull_meV_per_atom": 73, "magnetic_order": "antiferromagnetic"}, "notes_on_the_results": {"notes": ["By Löwdin's projections in the DFT code, Os's d orbitals hold 5.56 electrons, and dxy + dx²−y² − (dxz + dyz)/2 − dz² is −0.02, with z along the axis of Vzz. These counts move charge from anions to cations, so they compare only between sites with like neighbours, and to about 0.03 electron. A positive imbalance makes Vzz more positive, but uneven p orbitals, which aren't counted, often outweigh it.", "At Tl, Cu, O1, O2 and O3, a coarser mesh of k-points may change the gradient by up to a quarter, or by 0.04 × 10²¹ V/m² where it is small.", "The remaining notes are on the crystal's structure and ground state.", "The electrons with a U may settle in several states, and this is the lowest that a search found in this cell.", "The crystal comes out as a metal with its U, which suits insulators: a U favours moments, and an order of charges or orbitals that would open a gap can be missed."]}, "run_times": {"this_property": ["r²SCAN+U single point with electric field gradients (16 atoms, 1,089 k-points, spin-polarised): 6.3 min on 16 vCPUs (Intel Xeon).", "r²SCAN+U single point with electric field gradients on a coarser k-mesh as a check (16 atoms, 504 k-points, spin-polarised): 74 s on 16 vCPUs (Intel Xeon).", "r²SCAN+U single point (16 atoms, 504 k-points, spin-polarised): 4.2 min on 16 vCPUs (Intel Xeon).", "Together these used 3.1 vCPU-hours."]}}